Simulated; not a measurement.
{"title": "Infrared bands before and after a step. H* + H* → H₂(g), at two bonded surface atoms (Ge–H and Ge–H) on H-covered Si(110)", "sort": "recombinative desorption", "process": "epitaxy on Si from the vapour, or its doping, pretreatment or contamination", "equation": "H* + H* → H₂(g)", "surface": "H-covered Si(110): unreconstructed. Each dangling bond bears H. The site is two bonded surface atoms (Ge and Ge), which each bear H. In the equation, * marks a group on the surface.", "series": [{"series": "recombinative desorption, as the site's atoms change (reaction: H* + H* → H₂(g); crystal: Si; face: (110); cover of the other sites: H; site: two bonded surface atoms)", "what_changes": "the site's atoms", "here": "at two bonded surface atoms (Ge–H and Ge–H)"}, {"series": "recombinative desorption, as the face changes (reaction: H* + H* → H₂(g); crystal: Si; cover of the other sites: H; site's atoms: Ge and Ge)", "what_changes": "the face", "here": "(110), at two bonded surface atoms (Ge–H and Ge–H)"}, {"series": "recombinative desorption, as the reaction changes (crystal: Si; face: (110); cover of the other sites: H; site: two bonded surface atoms; site's atoms: Ge and Ge)", "what_changes": "the reaction", "here": "H* + H* → H₂(g), at two bonded surface atoms (Ge–H and Ge–H)"}, {"series": "recombinative desorption, as the site changes (reaction: H* + H* → H₂(g); crystal: Si; face: (110); cover of the other sites: H; site's atoms: Ge and Ge)", "what_changes": "the site", "here": "at two bonded surface atoms (Ge–H and Ge–H)"}], "method": {"structures": "The slab has 5 atomic layers, and was built at the bulk's r²SCAN+rVV10 lattice constants. Its lowest layer is held, as is the underside's ending of H. The top's reconstruction and cover were chosen, and weren't tested against others. A learned potential (or in a few steps a rule) proposed the step's product, and r²SCAN+rVV10 in our DFT code relaxed it and the surface before the step. Lower forms may exist. The periodic cell is 11.53 by 10.87 Å at 90°, with about 10 Å of vacuum along z. For this record each method relaxed all but the 24 held atoms again, in that same cell, by our quasi-Newton optimiser on VASP's forces, to 0.015 eV/Å unless a doubt says otherwise.", "dft": "Plane-wave PAW DFT in VASP 6.6.1, with a cutoff of 520 eV, a 2×2 mesh of k-points shifted from Γ by 0.5 and 0.5 of a step, Gaussian smearing of 0.02 eV, a dipole correction, and no spin unless a note says so. A value is r²SCAN+rVV10's unless it names another method.", "vibrations": "Each method's force constants are from central differences of its forces, at ±0.03 Å, or ±0.015 Å for an H on C, N, O, F or another H. Only the atoms whose positions are listed move: the added and the reacting groups, some other groups whose bond to H the step stretches, shortens or turns, and some of the atoms that hold them. The others are held in place, and atoms that a translation of the slab relates share their constants.", "bands": "A band gathers nearby modes with one assignment, and gives their summed intensity and their mean wavenumber, weighted by the intensities of r²SCAN+rVV10's modes. Another method's modes, and those with every moving H replaced by D, are matched by overlap, and left out where that is poor. Modes under 300 cm⁻¹ aren't given, nor the slab's own, nor most that are dark because like groups move out of phase. A band's coupling is the kinetic energy that the held neighbours would have as free masses, as a share of its own. It's stated from 4%, where the band is less sure, and the band is left out from 8%, or from 30% for a ligand's own motion. Some that are given still lie among the slab's own phonons, and would mix with them.", "assignments": "Our code makes the assignments, by each bond's share of the potential energy and the bends' kinetic energies. Shares are rough for bends, and for bonds in a ring or a bridge, so a name with a share under half is unsure too. “On” lists a group's bonded neighbours, and a dash says nothing of a bond's order. A force constant is the Cartesian one between the bond's two atoms, along the bond, and not a valence one.", "intensities": "An intensity is the usual double-harmonic one, per mole of cells, for only the named directions of the field. The normal one is from the slope of the whole cell's dipole, so it includes the slab's screening, and is that for a field in the vacuum. That slope is found from the forces in fields of ±0.1 V/Å. The in-plane one sums both directions, from PBEsol's Born charges by perturbation theory, with no dipole correction. These are rough on so few k-points, and what their sum misses zero by is taken off the slab's own heavy atoms. ", "anharmonicity": "“With anharmonicity” is an estimate for stretches of H, which takes each bond as a Morse oscillator whose exponent is from DFT's forces at ±0.06 Å, with one exponent for all of a carbon's H. It's rough for hydrogen-bonded groups."}, "known_errors": ["Against 31 measured bands of groups on semiconductors, r²SCAN+rVV10's wavenumbers (with anharmonicity for stretches of H, and otherwise harmonic) are a median 0.6% off, or 12 cm⁻¹, with 12 too high. 30 are within 6%, and the worst is 7% off. Of 23 differences of 20 cm⁻¹ or more between like bands, 23 have the right sign, and their median error is 30%. That passed our marks, which were a median of 2.5%, nine in ten within 6%, four signs in five, and differences to 50%.", "Intensities weren't checked on surfaces. In 21 measured bands of 8 small gases, r²SCAN+rVV10's are a median 18% off, and lie between 0.7 and 1.6 times the measured ones, which are themselves unsure by 10 to 20%.", "On 10 structures, letting one more shell of atoms move moved the bands above 1200 cm⁻¹ by a median of under 0.1% (at most 0.9%), and moved or split the lower ones by a median 0.7% (at most 7.4%). The former's intensities of over 10 km/mol changed by a median of under 1% (at most 87%).", "On 10 structures, a cutoff of 800 eV with finer grids (or on a metal a finer k-mesh and semicore shells) moved the bands above 1200 cm⁻¹ by a median 0.4% (at most 0.9%), and moved or split the lower ones by a median 0.2% (at most 2.1%). The former's intensities of over 10 km/mol changed by a median 3% (at most 25%).", "Wavenumbers are unscaled, and are for this one structure at rest, with its periodic images moving in phase. Overtones, Fermi resonances, line widths, temperature, other conformers and sites, and coupling to groups that are held are all left out."], "before_the_step": {"moving_atoms": "Ge₂SiH₃", "modes_given": "9 of 18", "bands": [{"assignment": "Si–H stretch of SiH on Ge and two Si", "at": "Si3", "modes": 1, "harmonic_per_cm": {"r²SCAN+rVV10": 2151, "rev-vdW-DF2": 2075, "PBEsol": 2087}, "with_anharmonicity_per_cm": 2071, "harmonic_with_D_per_cm": 1547, "bond_Å": {"r²SCAN+rVV10": 1.494, "rev-vdW-DF2": 1.507, "PBEsol": 1.508}, "force_constant_eV_per_Å2": 15.9}, {"assignment": "Ge–H stretch of GeH on Ge and two Si", "at": "Ge2 Ge5", "modes": 2, "harmonic_per_cm": {"r²SCAN+rVV10": 2066, "rev-vdW-DF2": 1976, "PBEsol": 2004}, "with_anharmonicity_per_cm": 1985, "harmonic_with_D_per_cm": 1471, "normal_intensity_km_per_mol": {"r²SCAN+rVV10": 32, "rev-vdW-DF2": 30, "PBEsol": 26}, "in_plane_intensity_km_per_mol": {"PBEsol": 270}, "bond_Å": {"r²SCAN+rVV10": 1.54, "rev-vdW-DF2": 1.555, "PBEsol": 1.548}, "force_constant_eV_per_Å2": 14.9}, {"assignment": "bend of SiH on Ge and two Si", "at": "Si3", "modes": 2, "harmonic_per_cm": {"r²SCAN+rVV10": 631, "rev-vdW-DF2": 607, "PBEsol": 592}, "harmonic_with_D_per_cm": 476, "normal_intensity_km_per_mol": {"r²SCAN+rVV10": 0.9, "rev-vdW-DF2": 0.9, "PBEsol": 0.6}}, {"assignment": "bend of GeH on Ge and two Si", "at": "Ge2 Ge5", "modes": 4, "harmonic_per_cm": {"r²SCAN+rVV10": 581, "rev-vdW-DF2": 558, "PBEsol": 552}, "range_per_cm": [571, 584], "harmonic_with_D_per_cm": 416}], "agreement": "rev-vdW-DF2's wavenumbers lie a mean 3.9% below r²SCAN+rVV10's, and it agrees on the order of 2 of 2 pairs of bands 20 to 200 cm⁻¹ apart. PBEsol's wavenumbers lie a mean 4.3% below r²SCAN+rVV10's, and it agrees on the order of 2 of 2 pairs of bands 20 to 200 cm⁻¹ apart.", "positions_Å": "Ge2 3.81 1.35 13.66; Si3 7.72 1.34 13.63; Ge5 5.80 2.73 13.66; H74 7.73 0.47 14.85; H83 5.80 3.63 14.91; H84 3.80 0.45 14.91"}, "after_the_step": {"moving_atoms": "SiH", "modes_given": "3 of 6", "bands": [{"assignment": "Si–H stretch of SiH on Ge and two Si", "at": "Si3", "modes": 1, "harmonic_per_cm": {"r²SCAN+rVV10": 2128, "rev-vdW-DF2": 2049, "PBEsol": 2061}, "with_anharmonicity_per_cm": 2048, "harmonic_with_D_per_cm": 1530, "bond_Å": {"r²SCAN+rVV10": 1.498, "rev-vdW-DF2": 1.511, "PBEsol": 1.513}, "force_constant_eV_per_Å2": 15.6}, {"assignment": "bend of SiH on Ge and two Si", "at": "Si3", "modes": 2, "harmonic_per_cm": {"r²SCAN+rVV10": 620, "rev-vdW-DF2": 596, "PBEsol": 582}, "range_per_cm": [609, 640], "harmonic_with_D_per_cm": 459, "normal_intensity_km_per_mol": {"r²SCAN+rVV10": 1.3, "rev-vdW-DF2": 1.3, "PBEsol": 0.9}}], "agreement": "rev-vdW-DF2's wavenumbers lie a mean 3.8% below r²SCAN+rVV10's. PBEsol's wavenumbers lie a mean 4.6% below r²SCAN+rVV10's.", "positions_Å": "Si3 7.69 1.40 13.63; H74 7.77 0.49 14.81"}, "difference_spectrum": {"about": "r²SCAN+rVV10's harmonic spectrum of the moving groups alone, after the step less before, for a field along the normal, with Gaussian lines 20 cm⁻¹ wide at half height. These are its largest peaks above 950 cm⁻¹ that come from the bands given, each as the km/mol of one line of the same height. A band that only shifts makes a loss beside a gain, though one of the two can be too low or too weak to be listed. Gases aren't included. Nor are any groups that were held, whose intensities can change by as much or more, as an adsorbate screens or turns them.", "peaks": [{"per_cm": 2152, "mostly": "Si–H stretch of SiH on Ge and two Si"}, {"per_cm": 2128, "mostly": "Si–H stretch of SiH on Ge and two Si"}, {"per_cm": 2069, "loss": 32, "mostly": "Ge–H stretch of GeH on Ge and two Si"}], "held_groups": "By PBEsol's forces in fields of ±0.1 V/Å, and with each bond as a local mode, the held bonds' stretches' summed normal intensity goes from 68 to 65 km/mol for 9 Si–H."}, "run_times": ["r²SCAN+rVV10 relaxation in VASP, after a rough warm-up in PBEsol, 2 runs (82 to 84 atoms): 361 to 429 s each on 32 vCPUs (AMD EPYC, Intel Xeon).", "r²SCAN+rVV10 force constants and dipole derivatives by finite differences in VASP, after a rough warm-up in PBEsol, 3 runs (82 to 84 atoms): 2,499 to 5,083 s each on 32 vCPUs (AMD EPYC, Intel Xeon).", "r²SCAN+rVV10 forces in two fields along the normal in VASP, after a rough warm-up in PBEsol, 2 runs (82 to 84 atoms): 324 to 370 s each on 32 vCPUs (AMD EPYC).", "rev-vdW-DF2 relaxation in VASP, after a rough warm-up in PBEsol, 2 runs (82 to 84 atoms): 625 to 723 s each on 16 vCPUs (AMD EPYC).", "rev-vdW-DF2 force constants and dipole derivatives by finite differences in VASP, after a rough warm-up in PBEsol, 2 runs (82 to 84 atoms): 1,857 to 6,205 s each on 16 vCPUs (AMD EPYC).", "rev-vdW-DF2 forces in two fields along the normal in VASP, after a rough warm-up in PBEsol, 2 runs (82 to 84 atoms): 538 to 567 s each on 16 vCPUs (Intel Xeon).", "PBEsol relaxation in VASP, after a rough warm-up in PBEsol, 2 runs (82 to 84 atoms): 268 to 335 s each on 16 vCPUs (AMD EPYC, Intel Xeon).", "PBEsol force constants and dipole derivatives by finite differences in VASP, after a rough warm-up in PBEsol, 2 runs (82 to 84 atoms): 946 to 3,434 s each on 16 vCPUs (AMD EPYC, Intel Xeon).", "PBEsol Born charges by perturbation theory in VASP, after a rough warm-up in PBEsol, 2 runs (82 to 84 atoms): 1,365 to 1,645 s each on 16 vCPUs (AMD EPYC, Intel Xeon).", "PBEsol forces in two fields along the normal in VASP, after a rough warm-up in PBEsol, 2 runs (82 to 84 atoms): 360 to 418 s each on 16 vCPUs (AMD EPYC)."]}